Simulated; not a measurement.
{"material": "amorphous Zn₇₆Mg₂₄ oxide", "family": "amorphous oxide semiconductors", "design": {"base": "Zn", "second": "Mg", "second_percent": 24, "third": null, "third_percent": 0, "fourth": null, "fourth_percent": 0}, "nominal_atomic_percent": {"Mg": 12.0, "O": 50.0, "Zn": 38.0}, "method": "The learned potential PET-MAD-S 1.6 cooled 6 melts of about 100 atoms (starting temperature 2200 to 2700 K) at 49 to 58 K/ps, with its pressure corrected to DFT's, to 45% of their starting temperature, and then to 300 K in a few ps. r²SCAN+rVV10 then relaxed each glass's atoms and volume at 0 K. Springs kept the hot anions from pairing. So fast a quench leaves more disorder than a real glass has, and the composition may really crystallise or unmix. VASP then calculated the cells in r²SCAN+rVV10 at one k-point, without spin. A cell counts as relaxed if no force is over 0.15 eV/Å. A learned potential proposes how the ions follow a strain or a field, and directions in which it slides are pinned. That can leave one cell's modulus a fifth too high. The moduli are Voigt's averages, an upper bound. Neighbours are counted within 1.32 times the cation's usual distance to its three nearest anions, and their means are over the cations. The mean bond length averages each kind of bond's median. The formation energy is from the elements' crystals and molecules, whose runs had their own cutoff and k-meshes, with no correction. The electrons' responses are plain r²SCAN's. ε∞ is from our DFT code, by perturbation theory on a 3×3×3 mesh, with the cells as VASP had relaxed them. The ions' part of κ is VASP's, with Born charges from a finite field at one k-point. The spectrum is VASP's, of independent electrons on a 3×3×3 mesh, with the empty bands raised by HSE06's shift. Tauc's line is fitted where α is 30,000 to 200,000 per cm, and no gap is given where it ends well below the cells' lowest transitions. The index is at 633 nm, from our DFT code's ε∞, with that spectrum's dispersion.", "check_against_measurements": {"summary": "Against measurements on dense films and bulk glasses of oxides and oxynitrides, this method's mean error, and its root-mean-square error in a change, were: density 1% low and 5% (45 cases); Young's modulus 18% low and 21% (29 cases); index 1% high and 3% (34 cases); dielectric constant κ 3% low and 37% (76 cases); Tauc gap 13% low and 23% (31 cases, and 1 with no value). Over amorphous materials of all sorts, they were 1% high and 2% for 50 bond lengths, and 1% high and 13% for 53 coordination numbers. No formation energy or thermal conductivity was compared. Those cases had ε∞ from VASP's finite field at one k-point, so the index and κ with our DFT code's ε∞ haven't been compared with measurements.", "properties": {"density": {"bar": "met", "least_change_taken_as_resolved": "12%"}, "Young's modulus": {"bar": "missed, with an error in a change of 21% (23% among films), against a bar of 11% and 64% for predicting no change", "least_change_taken_as_resolved": "26%"}, "refractive index": {"bar": "missed, with an error in a change of 4.1% among films, against a bar of 3.5% and 19% for predicting no change", "least_change_taken_as_resolved": "7%"}, "dielectric constant κ": {"bar": "missed, with an error in a change of 37% (45% among films), against a bar of 15% and 90% for predicting no change", "least_change_taken_as_resolved": "57%"}, "mean bond length": {"bar": "missed, with an error in a change of 2.7% among films, against a bar of 2% and 22% for predicting no change", "least_change_taken_as_resolved": "4%"}, "mean coordination number": {"bar": "missed, with an error in a change of 13% (15% among films), against a bar of 10% and 69% for predicting no change", "least_change_taken_as_resolved": "17%"}}}, "density_g_per_cm3": {"mean": 4.883, "standard_error": 0.029, "cells": 6}, "youngs_modulus_gpa": {"mean": 92.514, "standard_error": 1.793, "cells": 6}, "refractive_index": {"mean": 2.017, "standard_error": 0.007, "cells": 4}, "static_dielectric_constant": {"mean": 11.66, "standard_error": 0.349, "cells": 4}, "mean_coordination": {"mean": 4.107, "standard_error": 0.03, "cells": 6}, "mean_bond_length_angstrom": {"mean": 1.983, "standard_error": 0.002, "cells": 6}, "formation_energy_ev_per_atom": {"mean": -1.825, "standard_error": 0.004, "cells": 6}, "reuss_lower_bound_on_youngs_modulus_gpa": 84.863, "neighbours": {"Mg": {"O": {"number": 4.486, "median_distance_angstrom": 2.003}}, "O": {"Mg": {"number": 1.077, "median_distance_angstrom": 2.003}, "Zn": {"number": 3.03, "median_distance_angstrom": 1.975}}, "Zn": {"O": {"number": 3.987, "median_distance_angstrom": 1.975}}}, "notes_on_the_results": {"remarks": ["HSE06's highest filled and lowest empty levels at Γ, which may be a defect's, lie 2.70, 2.74, 2.74, 2.70 eV apart in the cells. It puts the six levels on each side of the gap 1.27 eV further apart, on average, than r²SCAN does.", "No Tauc gap is given, since the fitted line ends below the cells' lowest transitions.", "The cells' own indices are 2.035, 2.018, 2.005, 2.009, and those cells' mean density is 4.885 g/cm³."]}, "run_times": ["melt and quench on the learned potential PET-MAD-S 1.6, 3 runs (100 atoms): 2,295 to 3,267 s each on 16 vCPUs (AMD EPYC, Intel Xeon).", "r²SCAN response to a field in our DFT code, 4 runs (100 atoms): 26 to 27 s each on one H100."]}